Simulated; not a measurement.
{"formula": "Pt7Ag6", "space_group": "R-3m", "property": "plasma frequency and Fermi velocity", "method": {"name": "r²SCAN", "program": "The DFT code and BoltzTraP2 26.3.1", "known_error": "In our tests on 28 metals, its plasma frequencies missed the measured ones by 13% in the median and were mostly too high, most of all in the magnets Fe and FeSn, at 1.7 and 2.6 times the measured."}, "notes": ["BoltzTraP2 interpolated the bands from 290 irreducible k-points. The sums over the Fermi surface are at 300 K, without spin–orbit coupling. The plasma frequency is Drude's, unscreened. All electrons are taken to have one mean free path λ, which isn't calculated. Correlations that make electrons heavier are left out."], "values": {"plasma_frequency_eV": 4.41, "rms_fermi_velocity_1e5_m_per_s": 5.28, "resistivity_times_mean_free_path_1e-16_ohm_m2": 14.6, "lowest_plasma_frequency_eV": 2.4, "highest_plasma_frequency_eV": 5.13, "resistivity_times_mean_free_path_along_best_axis_1e-16_ohm_m2": 11.1, "resistivity_times_mean_free_path_along_worst_axis_1e-16_ohm_m2": 39.2}, "structure": {"cell": {"a": 5.299, "c": 27.368}, "sites": [["Pt", "3a", 0, 0, 0], ["Pt", "18h", 0.1649, 0.8351, 0.7448], ["Ag", "6c", 0, 0, 0.1666], ["Ag", "6c", 0, 0, 0.3474], ["Ag", "6c", 0, 0, 0.45]], "relaxed_in": "r²SCAN", "starting_structure": "a calculated one from the Alexandria database"}, "ground_state": {"method": "r²SCAN", "program": "dft", "energy_above_hull_meV_per_atom": 66, "magnetic_order": "none"}, "notes_on_the_results": {"notes": ["The plasma frequency is 5.13 eV in the ab plane and 2.40 along c, with a root mean square of 4.41. On their own k-mesh, these sums have 0.46 states per eV and atom at the Fermi level.", "The resistivity times λ is 11.1 × 10⁻¹⁶ Ω m² in the ab plane and 39.2 along c, with a harmonic mean of 14.6."]}, "run_times": {"this_property": ["r²SCAN single point with band energies, 5 runs (13 atoms, 242 k-points): from 11 s (bands at 48 k-points) to 59 s (bands at 320 k-points) on 16 vCPUs (Intel Xeon), summing to 2.7 min.", "BoltzTraP2, band interpolation and Boltzmann transport, 3 runs (13 atoms, 8 bands): from 3 s (48 irreducible k-points) to 6 s (290 irreducible k-points) on 4 vCPUs (AMD EPYC), summing to 13 s.", "Together these used 44 vCPU-minutes."]}}